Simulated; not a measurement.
{"formula": "Ag2MnGeTe4", "space_group": "I-42m", "property": "altermagnetism and spin splitting", "method": {"name": "r²SCAN+rVV10", "program": "dft", "known_error": "Its classing of a given order agreed with a second analysis for all 137 antiferromagnets in our tests, so it is as sure as the calculated order and structure."}, "notes": ["These values belong to the calculated collinear order, which may well not be the real one, and another order would have others.", "In the calculated order, spins are opposed in half of the Mn–Mn pairs at 6.23 Å and in half at 7.72 Å. The real crystal's pattern can be another.", "The values leave out spin–orbit coupling.", "The remaining notes are on the crystal's structure and ground state.", "The ground state's band edges weren't searched for again with spin–orbit coupling, so its gap with that may be too wide. The ground state's two gaps alone don't show whether spin–orbit coupling has inverted the bands.", "r²SCAN+rVV10 can choose the wrong magnetic order, or give one to a crystal that really has none."], "caution": "The crystal's structure or ground state is in some doubt; see the notes after the results.", "structure": {"cell": {"a": 6.229, "c": 12.689}, "sites": [["Ag", "4d", 0, 0.5, 0.25], ["Mn", "2a", 0, 0, 0], ["Ge", "2b", 0, 0, 0.5], ["Te", "8i", 0.241, 0.241, 0.3794]], "relaxed_in": "r²SCAN+rVV10", "starting_structure": "a calculated one from the Materials Project"}, "values": {"is_altermagnet": false, "largest_spin_moment_within_a_sphere_μB": 4.36}, "ground_state": {"method": "r²SCAN+rVV10", "program": "dft", "energy_above_hull_meV_per_atom": 39, "magnetic_order": "antiferromagnetic"}, "notes_on_the_results": {"notes": ["It isn't an altermagnet, since a translation takes one spin's atoms to the other's, which makes the two spins' bands the same at every k-point. None of the orders that were searched is one.", "The remaining notes are on the crystal's structure and ground state.", "Calculated moments can open a gap as narrow as this crystal's in one that is really a metal, as r²SCAN's do in TaSe₂, though a real gap may also be wider."]}}